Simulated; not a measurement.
{"material": "amorphous La₀.₇Si₀.₃O₁.₄₁N₀.₁₆ on GaN", "family": "amorphous insulators on GaN and silicon carbide", "design": {"channel": "GaN", "host": "La", "guest": "Si", "share": 0.3, "nitrogen": 0.1}, "what": "one cell of amorphous La₀.₇Si₀.₃O₁.₄₁N₀.₁₆", "formula": "La28N6O57Si12", "method": "Quenched from the melt with the learned potential PET-MAD, which also gave the vibrations, and relaxed with its cell in r²SCAN (our DFT code). The gap with vibrations is from one snapshot, so its difference from the gap at rest is noisy. A gap is at Γ. It passes over one filled level for every 20 anions, and up to as many empty ones that are spread over fewer than ten atoms. The optical permittivity is from r²SCAN in VASP.", "check_against_measurements": {"summary": "Barriers for holes were compared with 18 photoemission values from three groups, mostly of simple oxides on GaN. A change of insulator within one group's values was 0.63 eV off, against 1.03 eV for predicting no change, but among the metal oxides alone it was hardly better than predicting no change. Barriers for electrons failed the same check (1.6 eV off, no better than no change), and oxynitrides, the interface's own dipole and the other properties are unchecked.", "properties": {"barrier for holes": {"bar": "missed, with an error in a change of 0.63 eV, where 0.5 was allowed and predicting no change gives 1.03", "least_change_taken_as_resolved": "0.65 eV"}}, "failed": {"barrier for electrons": "an error in a change of 1.63 eV, against a bar of 0.50 and 1.60 for predicting no change"}}, "known_limit": "Against 12 measured cases on GaN and SiC, ten of this method's conduction edges were within about 0.8 eV, as often high as low. MgO's was about 3 eV too low, and that of an oxide of Al and Ti 1.5 eV too high. So a change in the barrier for electrons between insulators was no better than predicting none.", "caveats": ["By our own rule, a cell is partly crystallised if its cations' strongest Bragg peak is over half a perfect crystal's. Glassy ones have 0.15 to 0.4 of it, and some lie between.", "The hybrid's gaps of these glasses can miss those of real films by about 2 eV either way. Silica's is 9.9 eV against a measured 8.9 (Afanas'ev and Stesmans, 2000), and MgO's barriers on GaN are 2.3 eV for holes and 0.1 for electrons, against a measured 1.2 and 2.8 (Supardan and colleagues, 2019)."], "quench_ps": 14.4, "partly_crystallised": false, "density_g_cm3": 5.361, "optical_permittivity_zz": 3.832, "gap_ev": {"r2scan": 4.118, "hse06": 5.042, "dielectric_dependent_pbe0": 5.867, "dielectric_dependent_pbe0_with_vibrations": 5.643}, "cations": {"La": {"anions_around": 6.893, "median_bond_angstrom": 2.498}, "Si": {"anions_around": 4.0, "median_bond_angstrom": 1.646}}, "largest_force_left_ev_angstrom": 0.048, "structure_from_learned_potential": {"lattice_angstrom": [[11.729, 0.0, 0.0], [0.0, 11.729, 0.0], [0.0, 0.0, 11.729]], "sites_fractional": [["La", 0.8651, 0.8738, 0.7635], ["O", 0.3392, 0.9913, 0.6827], ["La", 0.3515, 0.0482, 0.4149], ["Si", 0.3877, 0.6013, 0.2353], ["La", 0.2843, 0.8486, 0.1863], ["Si", 0.8618, 0.3174, 0.7393], ["O", 0.6655, 0.0777, 0.1922], ["O", 0.9632, 0.8172, 0.3829], ["O", 0.9218, 0.5984, 0.0577], ["O", 0.4979, 0.663, 0.857], ["O", 0.0296, 0.5169, 0.5241], ["O", 0.8685, 0.6771, 0.8476], ["La", 0.9577, 0.3936, 0.3888], ["O", 0.6505, 0.2451, 0.4383], ["La", 0.5823, 0.4718, 0.7665], ["O", 0.5937, 0.1943, 0.0147], ["O", 0.9752, 0.0582, 0.9915], ["La", 0.6446, 0.441, 0.3382], ["O", 0.3765, 0.543, 0.7221], ["La", 0.783, 0.4308, 0.0477], ["La", 0.0824, 0.218, 0.6286], ["La", 0.4585, 0.3593, 0.0371], ["Si", 0.9524, 0.1765, 0.0719], ["O", 0.1444, 0.3682, 0.2963], ["O", 0.498, 0.9242, 0.4862], ["O", 0.7031, 0.8101, 0.1652], ["Si", 0.7254, 0.6576, 0.5261], ["O", 0.1686, 0.0792, 0.5203], ["O", 0.0132, 0.5779, 0.2894], ["Si", 0.8794, 0.8607, 0.4877], ["Si", 0.953, 0.6902, 0.9575], ["La", 0.3149, 0.3693, 0.4191], ["O", 0.6197, 0.7112, 0.4535], ["Si", 0.6835, 0.1984, 0.1245], ["La", 0.1139, 0.6662, 0.4281], ["La", 0.5036, 0.0187, 0.0631], ["O", 0.3442, 0.221, 0.2986], ["O", 0.6993, 0.5862, 0.6421], ["O", 0.4396, 0.513, 0.3317], ["La", 0.7839, 0.129, 0.5431], ["La", 0.6887, 0.1373, 0.841], ["O", 0.4996, 0.0483, 0.8379], ["La", 0.4147, 0.7021, 0.4708], ["O", 0.7314, 0.9591, 0.9246], ["N", 0.9526, 0.8293, 0.9987], ["La", 0.6083, 0.8869, 0.3294], ["O", 0.2698, 0.5639, 0.5325], ["O", 0.4339, 0.2076, 0.5211], ["O", 0.5296, 0.4075, 0.5356], ["N", 0.271, 0.7461, 0.7961], ["Si", 0.0453, 0.9363, 0.9658], ["La", 0.1734, 0.901, 0.6315], ["O", 0.4417, 0.3402, 0.8462], ["O", 0.8475, 0.3638, 0.6096], ["N", 0.2445, 0.3529, 0.6335], ["O", 0.251, 0.8249, 0.4656], ["O", 0.4137, 0.5541, 0.1077], ["La", 0.1341, 0.5086, 0.1532], ["O", 0.0741, 0.9369, 0.8294], ["O", 0.4528, 0.7423, 0.6579], ["O", 0.8369, 0.4279, 0.2455], ["La", 0.0336, 0.0322, 0.3703], ["La", 0.5335, 0.923, 0.6787], ["O", 0.1613, 0.935, 0.0388], ["N", 0.8237, 0.7571, 0.5701], ["O", 0.4611, 0.722, 0.2492], ["O", 0.0601, 0.7268, 0.6977], ["O", 0.3408, 0.1188, 0.0297], ["O", 0.1952, 0.1727, 0.7988], ["La", 0.3833, 0.1988, 0.7238], ["O", 0.639, 0.3178, 0.1784], ["La", 0.839, 0.6549, 0.2461], ["La", 0.5642, 0.6772, 0.0497], ["O", 0.9818, 0.3736, 0.783], ["La", 0.2929, 0.9723, 0.8877], ["N", 0.8124, 0.2043, 0.0604], ["La", 0.8112, 0.9545, 0.0931], ["O", 0.8772, 0.1788, 0.729], ["O", 0.4404, 0.9613, 0.2489], ["O", 0.0849, 0.6512, 0.9168], ["La", 0.9175, 0.561, 0.671], ["O", 0.9914, 0.1304, 0.1976], ["O", 0.1636, 0.5385, 0.7477], ["Si", 0.1483, 0.6737, 0.7922], ["O", 0.6777, 0.5681, 0.1742], ["O", 0.7239, 0.9931, 0.6851], ["O", 0.7857, 0.5683, 0.4335], ["O", 0.6104, 0.4835, 0.9651], ["Si", 0.3951, 0.6784, 0.7675], ["O", 0.958, 0.943, 0.5726], ["N", 0.2499, 0.6351, 0.262], ["La", 0.1597, 0.3459, 0.8796], ["O", 0.6053, 0.2222, 0.6588], ["O", 0.7584, 0.3522, 0.8248], ["La", 0.21, 0.1902, 0.1627], ["O", 0.7922, 0.9516, 0.4229], ["O", 0.9584, 0.1923, 0.4651], ["O", 0.2023, 0.0129, 0.2782], ["Si", 0.2612, 0.4929, 0.6528], ["O", 0.0362, 0.2783, 0.0326], ["O", 0.3997, 0.8565, 0.024], ["Si", 0.5572, 0.2726, 0.537], ["O", 0.2532, 0.3708, 0.05]]}, "structure_after_r2scan": {"lattice_angstrom": [[11.978, 0.289, 0.038], [0.289, 11.683, 0.266], [0.038, 0.266, 11.572]], "sites_fractional": [["La", 0.8776, 0.869, 0.7596], ["O", 0.3475, 0.9837, 0.6793], ["La", 0.3654, 0.0623, 0.4153], ["Si", 0.374, 0.5825, 0.2233], ["La", 0.2938, 0.849, 0.2056], ["Si", 0.8589, 0.3139, 0.7265], ["O", 0.6693, 0.081, 0.2072], ["O", 0.9959, 0.8332, 0.3938], ["O", 0.9193, 0.5985, 0.059], ["O", 0.502, 0.7001, 0.8276], ["O", 0.025, 0.5203, 0.5225], ["O", 0.8718, 0.6761, 0.8463], ["La", 0.9555, 0.383, 0.405], ["O", 0.6481, 0.2628, 0.4374], ["La", 0.5917, 0.4602, 0.7531], ["O", 0.5894, 0.1898, 0.0216], ["O", 0.9709, 0.0647, 0.9826], ["La", 0.6392, 0.4447, 0.3272], ["O", 0.3838, 0.5491, 0.7229], ["La", 0.7751, 0.4327, 0.041], ["La", 0.0616, 0.1336, 0.6731], ["La", 0.4533, 0.3553, 0.0295], ["Si", 0.9479, 0.1802, 0.0666], ["O", 0.1285, 0.3538, 0.2984], ["O", 0.5506, 0.0084, 0.5031], ["O", 0.7187, 0.8222, 0.1944], ["Si", 0.7169, 0.6813, 0.5364], ["O", 0.1736, 0.0587, 0.5281], ["O", 0.0061, 0.5768, 0.2879], ["Si", 0.896, 0.8652, 0.4867], ["Si", 0.953, 0.6908, 0.9567], ["La", 0.2901, 0.3675, 0.4179], ["O", 0.6031, 0.7646, 0.5177], ["Si", 0.6816, 0.1984, 0.1268], ["La", 0.1166, 0.659, 0.4137], ["La", 0.5183, 0.0054, 0.0685], ["O", 0.3364, 0.2217, 0.2954], ["O", 0.7105, 0.5975, 0.6514], ["O", 0.4258, 0.4839, 0.3179], ["La", 0.7672, 0.1212, 0.5395], ["La", 0.679, 0.1336, 0.8441], ["O", 0.5024, 0.0395, 0.8395], ["La", 0.4312, 0.6614, 0.4641], ["O", 0.7099, 0.9717, 0.9648], ["N", 0.9543, 0.8339, 0.9808], ["La", 0.6251, 0.9066, 0.3522], ["O", 0.2702, 0.5612, 0.5336], ["O", 0.4345, 0.2363, 0.5132], ["O", 0.5342, 0.4337, 0.5347], ["N", 0.2648, 0.7411, 0.8109], ["Si", 0.0441, 0.9425, 0.9549], ["La", 0.218, 0.8651, 0.6126], ["O", 0.4586, 0.329, 0.8409], ["O", 0.8348, 0.3791, 0.6021], ["N", 0.2604, 0.3523, 0.6519], ["O", 0.2802, 0.8008, 0.4317], ["O", 0.41, 0.5484, 0.0929], ["La", 0.1155, 0.5009, 0.1437], ["O", 0.068, 0.9581, 0.814], ["O", 0.4015, 0.7576, 0.6346], ["O", 0.8268, 0.4312, 0.2631], ["La", 0.0422, 0.0422, 0.3758], ["La", 0.5401, 0.9079, 0.6783], ["O", 0.1567, 0.9314, 0.031], ["N", 0.836, 0.7546, 0.5566], ["O", 0.4489, 0.6947, 0.2512], ["O", 0.0628, 0.7303, 0.7036], ["O", 0.3459, 0.0998, 0.0391], ["O", 0.2058, 0.1604, 0.8132], ["La", 0.3878, 0.1971, 0.7193], ["O", 0.6366, 0.3232, 0.1701], ["La", 0.8289, 0.6499, 0.2434], ["La", 0.5459, 0.6745, 0.0345], ["O", 0.9878, 0.3407, 0.7586], ["La", 0.3007, 0.968, 0.8924], ["N", 0.8083, 0.2056, 0.0629], ["La", 0.8233, 0.9594, 0.1106], ["O", 0.8557, 0.1736, 0.7216], ["O", 0.4522, 0.9507, 0.2688], ["O", 0.0821, 0.6382, 0.9231], ["La", 0.919, 0.5617, 0.6721], ["O", 0.9931, 0.1258, 0.1914], ["O", 0.1721, 0.5381, 0.7526], ["Si", 0.1481, 0.6701, 0.8001], ["O", 0.6783, 0.5741, 0.1518], ["O", 0.7228, 0.9855, 0.6988], ["O", 0.722, 0.6089, 0.4176], ["O", 0.6025, 0.4859, 0.9513], ["Si", 0.3874, 0.6866, 0.7594], ["O", 0.9551, 0.9466, 0.5819], ["N", 0.2377, 0.6151, 0.2459], ["La", 0.1569, 0.342, 0.8642], ["O", 0.6015, 0.2421, 0.6597], ["O", 0.7702, 0.3602, 0.8237], ["La", 0.2091, 0.1862, 0.1544], ["O", 0.8135, 0.9603, 0.4137], ["O", 0.9537, 0.1844, 0.4843], ["O", 0.213, 0.0168, 0.2821], ["Si", 0.2724, 0.4912, 0.6602], ["O", 0.0228, 0.2866, 0.026], ["O", 0.412, 0.8477, 0.0356], ["Si", 0.554, 0.2945, 0.5343], ["O", 0.2478, 0.3662, 0.0404]]}, "run_times": ["r²SCAN and HSE06 on the channel's crystal in our DFT code (4 atoms): 11 s on 16 vCPUs (Intel Xeon).", "melt, quench and vibrations of the glass with PET-MAD, 6 runs (103 atoms): 1,411 to 2,425 s each on 4 vCPUs (AMD EPYC).", "r²SCAN relaxation of the glass in our DFT code, 6 runs (103 atoms): 121 to 479 s each on 16 vCPUs (AMD EPYC).", "levels of the glass in our DFT code, once with HSE06 and twice with dielectric-dependent PBE0, 6 runs (103 atoms): 259 to 692 s each on 16 vCPUs (AMD EPYC, Intel Xeon).", "melt and quench of the insulator on the channel with PET-MAD, 10 runs (279 atoms): 893 to 1,565 s each on 16 vCPUs (AMD EPYC, Intel Xeon).", "r²SCAN relaxation of the stack in our DFT code, 10 runs (369 atoms): 496 to 1,208 s each on 16 vCPUs (AMD EPYC, Intel Xeon)."]}